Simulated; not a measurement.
{"formula": "VO2F", "space_group": "P2_12_12_1", "property": "refractive index and optical absorption", "method": {"name": "r²SCAN by independent particles, moved to HSE06's gap, without excitons, local fields, phonons or spin–orbit coupling", "program": "dft", "known_error": "In our tests on 54 crystals with direct gaps over 1.2 eV, it missed the refractive index measured below the gap by 3% on average, while Abbe numbers were about a quarter too high, and absorption near the edge was often only half the measured."}, "notes": ["The onsets share the error of HSE06's gap. In our tests on 25 oxides of early transition metals to which it gave 2 to 4 eV, HSE06 missed the measured gap, mostly an edge of absorption, by 0.4 eV on average, and was usually too wide.", "Coordinates of k are in the reciprocal axes of the conventional cell.", "The remaining notes are on the crystal's structure and ground state.", "In our tests on thirteen oxides of pentavalent V, the gap in r²SCAN was from 13% narrower than the measured one to 30% wider, and more often wider."], "values": {"refractive_index_at_long_wavelengths": 2.12, "electronic_permittivity": 4.48, "refractive_index_at_589_nm": 2.23, "refractive_index_at_589_nm_by_polarisation": {"along a": 2.09, "along b": 2.29, "along c": 2.3}, "birefringence_at_long_wavelengths": 0.182, "birefringence_at_589_nm": 0.211, "abbe_number": 12, "onset_of_direct_absorption_at_1_per_μm_eV": 3.52, "onset_above_band_gap_eV": 0.01, "onset_of_direct_absorption_at_10_per_μm_eV": 3.52, "direct_absorption_at_589_nm_per_μm": 0, "efficiency_of_an_ideal_solar_cell_0.5_μm_thick_by_direct_absorption_percent": 1.2}, "structure": {"cell": {"a": 4.906, "b": 5.057, "c": 8.675}, "sites": [["V", "4a", 0.12, 0.1324, 0.127], ["O", "4a", 0.0948, 0.6506, 0.5168], ["O", "4a", 0.0706, 0.3815, 0.2516], ["F", "4a", 0.1165, 0.1058, 0.6196]], "relaxed_in": "r²SCAN", "starting_structure": "a calculated one from the Materials Project"}, "ground_state": {"method": "r²SCAN", "program": "dft", "energy_above_hull_meV_per_atom": 48, "magnetic_order": "none"}, "notes_on_the_results": {"notes": ["Every transition is moved up by 1.10 eV, which makes the least direct gap 3.52 eV, as in HSE06. That is also its band gap, to within 0.02 eV.", "The transition across r²SCAN's least direct gap, at a point near k = (0.33, 0, 0.22), is weak: its Kane energy 2|p|²/m is 0.57 eV, as a mean over polarisations (0.00 along a, 1.7 along b and 0.03 along c). That is summed over the 2 transitions within about 0.03 eV of the lowest. The first transition at that point whose mean Kane energy is 1 eV or more lies 1.39 eV higher. But absorption is strong just above that gap, so the transition across the least direct gap doesn't describe the edge.", "Some polarisation reaches 1 per μm at 3.52 eV, and at 3.75 eV all of them do, a spread of 0.22 eV. By axis, it is first reached at 3.75 eV along a, 3.52 eV along b and 3.56 eV along c.", "Up to 11 eV, the mean ε₂, smoothed by 0.1 eV, has peaks of 3.0 at 3.6 eV, 7.1 at 5.4 eV and 4.9 at 7.9 eV.", "The remaining notes are on the crystal's structure and ground state.", "Another structure of this formula, one from the Materials Project in space group Cc, lies 44 meV per atom below the crystal."]}, "run_times": {"this_property": ["HSE06 single point with band energies (16 atoms, 75 k-points, bands at 7 k-points): 28 s on 16 vCPUs (AMD EPYC).", "r²SCAN single point with independent-particle optics (16 atoms, 72 k-points, 132 bands, k·p interpolation between the k-points): 70 s on 4 vCPUs (AMD EPYC).", "r²SCAN single point with independent-particle optics (16 atoms, 72 k-points, 1 k-point for the optics, 43 empty bands): 26 s on 4 vCPUs (AMD EPYC).", "Together these used 14 vCPU-minutes."]}}